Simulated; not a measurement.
{"formula": "PtSc6Se3S2", "space_group": "C2/m", "property": "Bader charges", "method": {"name": "r²SCAN, with Bader's analysis of the density", "program": "our DFT code", "known_error": "In our tests on over 100 crystals, our DFT code's and VASP's mean charges of an element differed by 0.01 e in the median, and by about 0.3 e at most, in perchlorates, where our DFT code's match a calculation with all the electrons."}, "notes": ["A Bader charge is not an oxidation state: in a salt it's usually smaller, and in an alloy it also counts how the atoms share the space.", "Our own script averages the atoms' charges, and gives any maximum of the density on a bond between two like atoms of a non-metal or metalloid to those atoms.", "Electrons between the atoms, as in an electride, count as an atom's unless the density has a maximum there.", "The values leave out spin–orbit coupling."], "structure": {"cell": {"a": 16.715, "b": 3.753, "c": 7.722, "beta": 103.52}, "sites": [["Pt", "2a", 0, 0, 0], ["Sc", "4i", 0.1637, 0, 0.0963], ["Sc", "4i", 0.1716, 0, 0.5718], ["Sc", "4i", 0.4969, 0, 0.7618], ["Se", "2c", 0, 0, 0.5], ["Se", "4i", 0.3309, 0, 0.169], ["S", "4i", 0.3316, 0, 0.6627]], "relaxed_in": "r²SCAN", "starting_structure": "a calculated one from the Alexandria database"}, "values": {"mean_charges_e": {"Pt": -2.22, "Sc": 1.64, "Se": -1.45, "S": -1.63}, "mean_basin_volumes_Å3": {"Pt": 31.3, "Sc": 11.0, "Se": 29.0, "S": 25.5}}, "ground_state": {"method": "r²SCAN", "program": "our DFT code", "energy_above_hull_meV_per_atom": 57, "magnetic_order": "none"}, "run_times": {"this_property": ["Our DFT code, r²SCAN single point with Bader charges (12 atoms, 450 k-points): 37 s on 16 vCPUs (Intel Xeon)."]}}